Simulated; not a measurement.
{"step": "SiC* → C* + Si*", "face": "MnP-type RhSi(011)", "about": "Part of a survey of atoms and small clusters of C, B, Si and P, some with N or O, which a precursor or co-reactant might leave in the thermal atomic layer deposition of RhSi on itself. The slab was cut from the crystal at rev-vdW-DF2's lattice (a = 5.570, b = 3.107, c = 6.393 Å), and is 7.0 Å thick, with its lowest 50% of atoms held and Si outermost. In rev-vdW-DF2 it had the lowest surface energy of 38 endings of 9 low-index faces that aren't polar, each in its smallest cell, at chemical potentials midway between those of the film's equilibria with its two neighbouring solids. In rev-vdW-DF2's tests of this slab with Cl, CO and an adatom, a finer k-mesh than the energies' moved an energy of adsorption by up to 0.02 eV (1.2%), and more held layers by 0.05 eV (3.8%), where the percentages are of those energies' mean size. The film is taken to be this form of the crystal, though it may grow in another, or be amorphous.", "method": "Plane-wave PAW DFT in our DFT code. rev-vdW-DF2 made the structures and vibrations, from starts that learned potentials proposed, and r²SCAN+rVV10, optB88-vdW and RPBE are single points on those structures. optB88-vdW is close kin to rev-vdW-DF2, so their agreement shows little, and RPBE has no dispersion, so it binds large fragments too weakly. A star marks what is adsorbed. Each fragment is alone in its cell on a clean face, where a film that grows is crowded and rough. Energies are electronic, with no zero-point energy unless they say so. The slab is Rh48Si48, with its lowest 48 atoms held, in a cell of 1.58 nm² by 22.5 Å, with a dipole correction. Its k-mesh is 2×2 shifted for structures and 2×2 shifted for energies, which are extrapolated from a Gaussian smearing of 0.2 eV. Each energy had a search for lower electronic states. rev-vdW-DF2's also tested for a magnet, and the other methods have spin only where it found one. Wavenumbers are with the slab held still, so by the reduced mass the stretch of a bond to one of its atoms is too low, by up to about half where that atom is much the lighter. Reactants and products are each at their lowest found, and apart, from runs that aren't among those timed here. Atoms count as bonded within 1.22 times the sum of their covalent radii plus 0.1 Å, and hollows of different stacking aren't told apart.", "search": "The learned potential PET-MAD began 18 scans and 40 guesses with the bonds half made, and refined the lowest, which it also tried at 24 other places. Another learned potential climbed from 32 copies of the lowest tops. DFT tried 1 of the lowest paths, and a lower one may exist. Moves between sites and conformers are taken to be faster than the step. One calculator jumped between all these structures, which is the likely cause of any warning on its trajectory's energy.", "known_errors": ["Against 15 barriers of small molecules on Ru, Rh, Ir and NiAl, derived from measurements (three are those of functionals that match molecular beams, one of them RPBE), the mean absolute error was 0.41 eV (46% of the mean size) in rev-vdW-DF2, 0.50 (55%) in r²SCAN+rVV10, 0.35 (39%) in optB88-vdW and 0.16 (18%) in RPBE. On average rev-vdW-DF2 put the 7 from the gas 0.56 eV (77%) too low, the 5 splittings on the surface 0.29 eV (31%) too low and the 3 recombinations 0.28 eV (22%) too high. In rev-vdW-DF2, 29 differences between them of over 0.2 eV (0.87 on average) were 58% off, and 86% had the right sign. So rev-vdW-DF2 missed our pass mark (0.2 eV and 25%, with differences under 50% off and 85% right in sign). RPBE met it. Trends between faces are barely tested. No measured case had a halogen, a precursor or a large ligand, or was on Mo or a silicide.", "No measured case had B, Si, P, a bare cluster or a C–C scission, and the error in an energy of formation grows with each atom.", "A random 162 steps were searched again on PET-MAD alone, about three times as hard and from another seed. In rev-vdW-DF2 its top was over 0.1 eV lower (about 14% of a typical barrier) in 24, and that much higher in 11. Only 10 of the lower ones were converged saddles that lead to the products, and those were at most 0.5 eV lower.", "As a test of the program alone, VASP made r²SCAN+rVV10 single points on the same structures for 1099 steps of smaller fragments without spin. Its barriers differed from our DFT code's by a mean 0.004 eV (0.6% of their mean size), and by at most 0.03."], "outcome": "The top is a saddle that was converged on DFT's forces, with a negative curvature along its mode. DFT relaxations from its two sides gave the structures before and after it. Those could stop at 0.05 eV/Å, so either may be a shelf and no true minimum.", "top_above_the_reactants_eV": {"rev-vdW-DF2": 0.34, "r²SCAN+rVV10": 0.37, "optB88-vdW": 0.42, "RPBE": 0.1, "range": "0.32 eV, 104% of their mean size (0.08 eV without RPBE)"}, "reaction_energy_eV": {"rev-vdW-DF2": 0.0, "r²SCAN+rVV10": -0.08, "optB88-vdW": 0.04, "RPBE": -0.31, "range": "0.35 eV, 326% of their mean size (0.12 eV without RPBE)", "signs": "differ"}, "rates": {"about": "By transition-state theory, at kT/h over the highest in free energy of the top and the two sides, with no tunnelling, diffusion or count of equivalent paths. Where two fragments meet, a constant is per site, and is to be multiplied by both coverages. The adsorbate's atoms vibrate harmonically on a rigid slab, with imaginary modes and those under 50 cm⁻¹ raised to that, which understates the entropy of what is loosely bound.", "°C": [200, 300, 400], "forward": {"rev-vdW-DF2_zero_point_change_to_the_top_eV": -0.03, "rev-vdW-DF2_prefactor_over_the_top_at_300_°C_per_s": "6.2e+12", "log10_rate_constant_per_s": {"rev-vdW-DF2": [9.5, 10.1, 10.5], "r²SCAN+rVV10": [9.2, 9.9, 10.3], "optB88-vdW": [8.6, 9.4, 9.9], "RPBE": [12.1, 12.2, 12.3], "range": [3.5, 2.8, 2.4], "range_without_RPBE": [0.9, 0.7, 0.6]}}, "backward": {"rev-vdW-DF2_zero_point_change_to_the_top_eV": -0.02, "rev-vdW-DF2_prefactor_over_the_top_at_300_°C_per_s": "5.7e+12", "log10_rate_constant_per_s": {"rev-vdW-DF2": [9.4, 10.0, 10.4], "r²SCAN+rVV10": [8.3, 9.1, 9.6], "optB88-vdW": [8.9, 9.6, 10.1], "RPBE": [8.6, 9.3, 9.9], "range": [1.1, 0.9, 0.8], "range_without_RPBE": [1.1, 0.9, 0.8]}}}, "in_rev-vdW-DF2": {"apart": {"SiC*": "C to 2 Rh and 2 Si; Si to 2 Rh and 1 Si", "C*": "C to 2 Rh and 2 Si", "Si*": "Si to 4 Rh and 2 Si"}, "along_the_path": {"before": {"eV_against_the_top_on_the_structures_mesh": -0.11, "parting_C1–Si2_Å": 2.0, "bonded": "C to 2 Rh and 2 Si; Si to 3 Rh and 2 Si"}, "top": {"eV_against_the_top_on_the_structures_mesh": 0.0, "parting_C1–Si2_Å": 2.5, "bonded": "C to 2 Rh and 2 Si; Si to 3 Rh and 2 Si"}, "after": {"eV_against_the_top_on_the_structures_mesh": -0.13, "parting_C1–Si2_Å": 3.34, "bonded": "C to 2 Rh and 2 Si; Si to 4 Rh and 2 Si"}}, "at_the_top": {"bonds_to_the_slab_Å": {"C1–Si(s)": [1.85, 1.9], "C1–Rh(s)": [2.19, 2.31], "Si2–Rh(s)": [2.46, 2.55, 2.69], "Si2–Si(s)": [2.63, 2.88]}, "bader_charge_e": -1.19, "bader_charges_e": {"C1": -1.67, "Si2": 0.47}, "work_function_eV": {"clean": 4.84, "with_it": 4.94}, "d_band_centre_of_the_bonded_atoms_when_clean_eV": -2.07, "largest_move_of_a_slab_atom_Å": 0.32, "wavenumbers_cm-1": "106i 177 229 280 443 693", "structure_Å": "C1 0.00 0.00 0.91; Si2 2.50 -0.07 0.97; Rh(s) 1.04 -0.37 -0.98; Rh(s) -1.56 0.60 -0.68; Si(s) -0.90 -1.51 0.31; Si(s) 0.38 1.75 0.29; Si(s) 3.37 0.03 -1.51; Rh(s) 2.70 2.08 -0.37; Rh(s) 3.10 -2.26 -0.47"}}, "notes_on_the_results": {"doubts": ["SiC* moves an atom of the slab by 0.85 Å, so it doesn't simply lie on the face as that was cut."]}, "run_times": ["a search for a fragment's poses with the learned potential PET-MAD (98 atoms): 172 s on 16 vCPUs (Intel Xeon).", "a search for a step's saddles with the learned potential PET-MAD (98 atoms): 893 s on 16 vCPUs (AMD EPYC).", "rev-vdW-DF2 search for a saddle and its ends in our DFT code, with the learned potential PET-MAD choosing the steps (98 atoms): 530 s on 16 vCPUs (Intel Xeon).", "rev-vdW-DF2 relaxation of a slab in our DFT code (96 atoms): 34 s on 16 vCPUs (AMD EPYC).", "rev-vdW-DF2 single point on a slab in our DFT code, with a search for lower electronic states, 3 runs (96 to 98 atoms): 20 to 741 s each on 16 vCPUs (AMD EPYC, Intel Xeon).", "r²SCAN+rVV10 single point on a slab in our DFT code, with a search for lower electronic states, 2 runs (96 to 98 atoms): 98 to 266 s each on 16 vCPUs (AMD EPYC, Intel Xeon).", "optB88-vdW single point on a slab in our DFT code, with a search for lower electronic states, 2 runs (96 to 98 atoms): 34 to 220 s each on 16 vCPUs (AMD EPYC, Intel Xeon).", "RPBE single point on a slab in our DFT code, with a search for lower electronic states, 2 runs (96 to 98 atoms): 19 to 26 s each on 16 vCPUs (AMD EPYC).", "searches for saddles and their ends with a learned potential, and not DFT (98 atoms): 18 s on one shared H100.", "rev-vdW-DF2 force constants of an adsorbate by finite differences in our DFT code (98 atoms): 376 s on 16 vCPUs (Intel Xeon)."]}